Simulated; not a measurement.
{"reaction": "[RuO₂F₂(H₂O)₂] + HF ⇌ [RuOF₃(OH)(H₂O)] + H₂O", "what": "Exchange of hydroxide, oxide or water for HF, to give Ru(VI) with 3 × fluoride, at a net charge of 0", "ligand": {"name": "fluoride", "as_a_neutral_molecule": "HF", "SMILES_without_its_movable_protons,_and_with_its_donors_numbered": "[F-:1]"}, "about": "An equilibrium in water at 25 °C and infinite dilution, of the sort that decides what wet etches, cleans and polishes dissolve and keep in solution. A complex here has one central atom, and is given in its lowest form found, with whatever number of bound waters that has. Ions and ligands are crossed to fill series, so many of these species would really precipitate, polymerise or react further, or form too slowly to be seen, and none of that is considered.", "series": ["Exchange of hydroxide, oxide or water for HF, to give M(VI) with 3 × fluoride, at a net charge of 0", "Exchange of hydroxide, oxide or water for L, with a charge of 0, to give Ru(VI) with 3 × L, at a net charge of 0", "Exchange of hydroxide, oxide or water for HF, to give Ru(VI) with n × fluoride, at a net charge of 0", "Exchange of hydroxide, oxide or water for HF, to give Ru(VI) with 3 × fluoride, at a net charge of q"], "method": {"solvent": "There are two models of the water, both inside a continuum. The fuller one gives each solute 12 explicit outer waters, beyond any that are bound to its centre. The other has no outer waters. The continuum has no hydrogen bonds, and hydrates small or highly charged ions too weakly, so without outer waters a reaction that neutralises charge is often too favourable by many powers of ten.", "structures": "The learned potential OrbMol-v2, with a cheap continuum and corrections from DFT, searched the number of bound waters, the donors, the protons' places, the shape and the conformation. The lowest forms were then relaxed in B3LYP-D4 by PySCF, in C-PCM water with SMD's radii, with def2-SVP on H to F, def2-TZVP on heavier atoms (less the main groups' f functions), and diffuse functions on N, chalcogens and halogens. They were ranked by their free energy in ωB97M-V, the main method, less 8 kJ/mol for each bound water, which is our estimate of its gain from outer waters. The lowest was given outer waters, as were any close second and any likely form with one or two more bound waters, which may last only among outer ones. The lowest of those was then taken, by that method and the potential's vibrations, or by DFT's own where those were in doubt. It's used in every method. The model with no outer waters uses the form from which that cluster was begun, which needn't be its own lowest. Except under its clusters, a species is described below as it is with no outer waters.", "outer_waters": "The learned potential searched about 250 arrangements of the outer waters on that form, and B3LYP-D4 relaxed the whole of the likeliest cluster in which the solute keeps its protons and ligands. Its vibrations are from one-sided differences of DFT's forces, less the potential's estimate of their anharmonic error. A solute X has the chemical potential of X(H₂O)₁₂, less that of (H₂O)₁₂ at a twelfth of the liquid's concentration. One minimum so stands for the liquid's many arrangements. Bound waters may come off as it relaxes, which leaves more than 12 outer ones, and those further ones are subtracted at water's own chemical potential. The solute's conformation isn't searched again among the waters, so it may keep an inner hydrogen bond that they would really open. A free ligand, or an ion with only water's ligands, usually has the mean of two or three independent searches. Any CCSD(T) value with outer waters is ωB97M-V's, plus what CCSD(T) changes in the reaction without them, in which each proton is for this counted as H₃O⁺ less H₂O. There is none if a species has another form among the waters.", "free_energies": "All methods share the terms for nuclear motion: a rigid rotor with B3LYP-D4's unscaled harmonic vibrations, from differences of its forces, with Grimme's free-rotor entropy for modes under about 100 cm⁻¹. Small imaginary wavenumbers, which waters' nearly free turns often give, count as real. The terms include the spin's multiplicity and the symmetry number, which for a complex and its clusters is that of its donors on the nearest ideal polyhedron, halved if it's chiral and its ligand isn't. A linear complex has the whole molecule's, if that is larger. Other forms, conformers and orbital degeneracy aren't counted. Solutes are at 1 mol/L, and water is the pure liquid.", "stand_ins": "So it searched again, with a closed-shell element standing in for the centre, for the outer waters of [RuO₂F₂(H₂O)], and for the outer waters of [RuOF₃(OH)(H₂O)]. DFT relaxed both results with the real element, and the second was taken if it was clearly lower or a new form.", "energies": "Final energies are single points by PySCF, in the def2-TZVPD basis with density fitting, in SMD's continuum of water at 25 °C, with SMD18's radii for Br and I and at least 2 Å for each metal. Elements past Kr have def2's scalar-relativistic core potentials, and there is no other relativity, no spin–orbit coupling and no counterpoise correction. The second continuum is C-PCM, with 1.2 times the van der Waals radii (1.32 Å for H, and at least 2.4 Å for metals) and no surface tensions. The values in a vacuum are on the same structures. There most ions with two or more negative charges don't bind their last electrons, which only the basis holds in. Open shells are unrestricted. Several fillings of the centre's open shell were tried where its levels lie close. ", "water": "With outer waters, a water molecule's chemical potential is the step from (H₂O)₁₂ to (H₂O)₁₃, by the means of about 16 searches of each. Without them, it's that of one molecule in the continuum, at 55.34 mol/L.", "properties": "Charges, spins and Wiberg's bond orders are of ωB97M-V's orbitals in SMD, in intrinsic atomic orbitals that are built on the free atoms' Hartree–Fock orbitals. The frontier levels are that calculation's too, where the lowest empty one is often a diffuse state, and the dipole is about the centre of mass.", "tests": "Of 464 species that were searched again with twice the starts, 13 came out over 14 kJ/mol lower with outer waters, which is 2.5 powers of ten in a constant, and 13 as much higher. The largest fall was 25 kJ/mol. Of 925 searches of outer waters on ions that had several, 1 ended over 25 kJ/mol above their middle one, or the lower of two. Such a stray is left out, but wouldn't be noticed in a complex with a ligand, which nearly always has only one. In 189 reactions with no outer waters, ωB97M-V/def2-QZVPPD was 2.9 kJ/mol from the main method on average (4.2% of their free energies' mean size). In 189 reactions with no outer waters, ωB97M-V by Psi4 was 0.9 kJ/mol from the main method on average (1.3% of their free energies' mean size).", "runs": "The runs below include those on rival forms, whose warnings needn't apply to the forms that are used."}, "doubts": ["Some of these results are doubtful; see the notes after them."], "results": [{"model": "with 12 outer waters", "equation": "[RuO₂F₂(H₂O)₂] + HF ⇌ [RuOF₃(OH)(H₂O)] + H₂O", "known_error": "We found too few measured constants of this sort to check it. As a rough guide, this is the check of our binding constants. Against 553 binding constants that were measured, or follow from measured constants, ωB97M-V's values with 12 outer waters were 2.5 powers of ten off on average (50% of their mean size), with a mean error of +1.8.", "scatter": "Independent searches of one solute's outer waters scatter by about 6 kJ/mol, which here is a standard deviation of about 1.5 in the value.", "log₁₀ K of exchange": {"ωB97M-V": -12.0, "PBE0-D3(BJ)": -14.4, "r²SCAN-D4": -14.1}, "agreement": "The 3 methods agree in sign, and span 2.4, or 20% of ωB97M-V's value. They share the structures and the model of the water, whose errors aren't in that spread."}, {"model": "with no outer waters", "equation": "[RuO₂F₂(H₂O)] + HF ⇌ [RuOF₃(OH)(H₂O)]", "known_error": "We found too few measured constants of this sort to check it. As a rough guide, this is the check of our binding constants. Against 553 binding constants that were measured, or follow from measured constants, ωB97M-V's values with no outer waters were 9.3 powers of ten off on average (185% of their mean size), with a mean error of +9.3.", "log₁₀ K of exchange": {"ωB97M-V": -6.0, "PBE0-D3(BJ)": -9.2, "r²SCAN-D4": -5.7, "LC-ωPBE-D3(BJ)": -8.5}, "agreement": "The 4 methods agree in sign, and span 3.5, or 58% of ωB97M-V's value. They share the structures and the model of the water, whose errors aren't in that spread.", "in_another_continuum": {"ωB97M-V in C-PCM": -5.2}}], "free_energy's_parts_kJ_per_mol": {"ωB97M-V energy in a vacuum": -53.7, "ωB97M-V SMD solvation": 42.1, "B3LYP-D4 nuclear motion, with spin and symmetry": 45.7, "total with no outer waters": 34.1, "ωB97M-V change to the model with outer waters": 34.3, "total with 12 outer waters": 68.4}, "species": [{"species": "[RuO₂F₂(H₂O)]", "spin": "triplet", "spins_tried": ["triplet", "singlet"], "ωB97M-V_⟨S²⟩": 2.009, "coordination_number": 5, "shape": "trigonal bipyramidal", "opposite_each_other": ["F and H₂O"], "bonds_to_the_centre": [{"donor": "F", "B3LYP-D4_lengths_Å": [1.877, 1.921], "ωB97M-V_bond_orders": [0.51, 0.47]}, {"donor": "O", "B3LYP-D4_lengths_Å": [1.694, 1.695], "ωB97M-V_bond_orders": [1.58, 1.57]}, {"donor": "H₂O", "B3LYP-D4_lengths_Å": [2.107], "ωB97M-V_bond_orders": [0.29]}], "ωB97M-V_charges_e": {"Ru": 1.9, "F, on average": -0.59, "O, on average": -0.47, "H₂O": 0.22}, "ωB97M-V_spin_on_the_centre": 0.95, "most_positive_proton": {"on": "O", "ωB97M-V_charge_e": 0.458, "B3LYP-D4_bond_length_Å": 0.975}, "ωB97M-V_levels_eV": {"highest filled": -10.644, "lowest empty": -2.244}, "ωB97M-V_dipole_D": 9.46, "ωB97M-V_SMD_solvation_energy_kJ_per_mol": -98.4, "B3LYP-D4_zero_point_energy_kJ_per_mol": 94.5, "symmetry_number": 1, "searched": {"relaxations by the learned potential": 264, "constitutions ranked by DFT": 16, "forms that DFT began to relax": 13}, "other_forms": [{"form": "[RuOF₂(OH)₂]", "spin": "singlet", "shape": "trigonal bipyramidal", "donors": {"F": 2, "O": 1, "OH": 2}, "free_energy_above_it_with_no_outer_waters_kJ_per_mol": {"ωB97M-V": 6.6, "PBE0-D3(BJ)": 16.3, "r²SCAN-D4": 12.5, "LC-ωPBE-D3(BJ)": 18.2}}, {"form": "[RuOF₂(OH)₂(H₂O)]", "spin": "singlet", "shape": "octahedral", "donors": {"F": 2, "OH": 2, "O": 1, "H₂O": 1}, "free_energy_above_it_with_no_outer_waters_kJ_per_mol": {"ωB97M-V": 20.1, "PBE0-D3(BJ)": 32.7, "r²SCAN-D4": 15.6, "LC-ωPBE-D3(BJ)": 37.3}}], "forms_compared_with_outer_waters": {"about": "Each is from its own search, and as DFT left it. Their free energies are by ωB97M-V and the learned potential's vibrations, and are unsure by about 10 kJ/mol. ", "forms": [{"form": "[RuO₂F₂(H₂O)₂]", "spin": "triplet", "shape": "octahedral", "donors": {"F": 2, "O": 2, "H₂O": 2}, "free_energy_kJ_per_mol": 0}, {"form": "[RuO₂F₂(H₂O)]", "spin": "triplet", "shape": "trigonal bipyramidal", "donors": {"F": 2, "O": 2, "H₂O": 1}, "free_energy_kJ_per_mol": 24}, {"form": "[RuOF₂(OH)₂]", "spin": "singlet", "shape": "trigonal bipyramidal", "donors": {"F": 2, "O": 1, "OH": 2}, "free_energy_kJ_per_mol": 49}, {"form": "[RuOF₂(OH)₂(H₂O)]", "spin": "singlet", "shape": "octahedral", "donors": {"F": 2, "OH": 2, "O": 1, "H₂O": 1}, "free_energy_kJ_per_mol": 52}]}, "its_clusters_with_outer_waters": [{"its_form_in_this_cluster": {"form": "[RuO₂F₂(H₂O)₂]", "spin": "triplet", "shape": "octahedral", "donors": {"F": 2, "O": 2, "H₂O": 2}}, "hydrogen_bonds_given_to_the_outer_waters": 4, "hydrogen_bonds_taken_from_them": 2, "ωB97M-V_charge_on_them_e": 0.33, "B3LYP-D4_bonds_to_the_centre_Å": {"F": [1.951, 1.989], "O": [1.707, 1.708], "H₂O": [2.067, 2.187]}, "ωB97M-V_chemical_potential_less_that_with_no_outer_waters_kJ_per_mol": -27.1}]}, {"species": "HF", "spin": "singlet", "most_positive_proton": {"on": "F", "ωB97M-V_charge_e": 0.511, "B3LYP-D4_bond_length_Å": 0.936}, "ωB97M-V_most_negative_donor's_charge_e": -0.51, "ωB97M-V_levels_eV": {"highest filled": -14.327, "lowest empty": 2.126}, "ωB97M-V_dipole_D": 2.17, "ωB97M-V_SMD_solvation_energy_kJ_per_mol": -17.9, "B3LYP-D4_zero_point_energy_kJ_per_mol": 23.4, "symmetry_number": 1, "searched": {"relaxations by the learned potential": 88, "constitutions ranked by DFT": 1, "forms that DFT began to relax": 1}, "its_clusters_with_outer_waters": [{"hydrogen_bonds_given_to_the_outer_waters": 1, "hydrogen_bonds_taken_from_them": 2, "ωB97M-V_charge_on_them_e": 0.17, "ωB97M-V_chemical_potential_less_that_with_no_outer_waters_kJ_per_mol": -12.1}, {"hydrogen_bonds_given_to_the_outer_waters": 1, "hydrogen_bonds_taken_from_them": 1, "ωB97M-V_charge_on_them_e": 0.16, "ωB97M-V_chemical_potential_less_that_with_no_outer_waters_kJ_per_mol": -9.1}, {"hydrogen_bonds_given_to_the_outer_waters": 1, "hydrogen_bonds_taken_from_them": 2, "ωB97M-V_charge_on_them_e": 0.17, "ωB97M-V_chemical_potential_less_that_with_no_outer_waters_kJ_per_mol": -8.6}]}, {"species": "[RuOF₃(OH)(H₂O)]", "spin": "singlet", "spins_tried": ["triplet", "singlet"], "coordination_number": 6, "shape": "distorted octahedral", "opposite_each_other": ["F and F", "F and OH", "H₂O and O"], "bonds_to_the_centre": [{"donor": "F", "B3LYP-D4_lengths_Å": [1.892, 1.897, 1.92], "ωB97M-V_bond_orders": [0.54, 0.52, 0.48]}, {"donor": "O", "B3LYP-D4_lengths_Å": [1.614], "ωB97M-V_bond_orders": [1.92]}, {"donor": "OH", "B3LYP-D4_lengths_Å": [1.855], "ωB97M-V_bond_orders": [0.82]}, {"donor": "H₂O", "B3LYP-D4_lengths_Å": [2.308], "ωB97M-V_bond_orders": [0.17]}], "ωB97M-V_charges_e": {"Ru": 2.02, "F, on average": -0.56, "O": -0.21, "H₂O": 0.13, "OH": -0.26}, "most_positive_proton": {"on": "O", "ωB97M-V_charge_e": 0.436, "B3LYP-D4_bond_length_Å": 0.973}, "ωB97M-V_levels_eV": {"highest filled": -11.489, "lowest empty": -3.037}, "ωB97M-V_dipole_D": 5.43, "ωB97M-V_SMD_solvation_energy_kJ_per_mol": -74.2, "B3LYP-D4_zero_point_energy_kJ_per_mol": 130.0, "symmetry_number": 1, "searched": {"relaxations by the learned potential": 352, "constitutions ranked by DFT": 16, "forms that DFT began to relax": 18}, "other_forms": [{"form": "[RuOF₃(OH)]", "spin": "singlet", "shape": "trigonal bipyramidal", "donors": {"F": 3, "O": 1, "OH": 1}, "free_energy_above_it_with_no_outer_waters_kJ_per_mol": {"ωB97M-V": -4.3, "PBE0-D3(BJ)": -10.1, "r²SCAN-D4": 2.0, "LC-ωPBE-D3(BJ)": -10.1}}, {"form": "[RuOF₃(OH)(H₂O)]", "spin": "triplet", "shape": "octahedral", "donors": {"F": 3, "O": 1, "H₂O": 1, "OH": 1}, "free_energy_above_it_with_no_outer_waters_kJ_per_mol": {"ωB97M-V": 19.9, "PBE0-D3(BJ)": 0.9, "r²SCAN-D4": -8.6, "LC-ωPBE-D3(BJ)": 7.5}}], "B3LYP-D4_harmonic_wavenumbers_cm⁻¹": "150 153 162 189 223 241 262 269 302 324 332 538 556 580 587 603 679 711 1043 1066 1575 3647 3730 3808", "B3LYP-D4_atoms_Å": "Ru 0.000 0.000 0.000; F 0.575 -0.961 1.531; F -0.842 0.265 -1.674; F 1.471 -0.767 -0.967; O 0.577 1.473 0.319; O -0.632 -2.151 -0.547; O -1.717 -0.046 0.701; H -1.226 -2.579 0.093; H -1.700 -0.410 1.612; H 0.134 -2.744 -0.637", "forms_compared_with_outer_waters": {"about": "Each is from its own search, and as DFT left it. Their free energies are by ωB97M-V and the learned potential's vibrations, and are unsure by about 10 kJ/mol. ", "forms": [{"form": "[RuOF₃(OH)(H₂O)]", "spin": "singlet", "shape": "octahedral", "donors": {"F": 3, "O": 1, "H₂O": 1, "OH": 1}, "free_energy_kJ_per_mol": 0}, {"form": "[RuOF₃(OH)]", "spin": "singlet", "shape": "trigonal bipyramidal", "donors": {"F": 3, "O": 1, "OH": 1}, "free_energy_kJ_per_mol": 28}]}, "its_clusters_with_outer_waters": [{"hydrogen_bonds_given_to_the_outer_waters": 3, "hydrogen_bonds_taken_from_them": 2, "ωB97M-V_charge_on_them_e": 0.24, "B3LYP-D4_bonds_to_the_centre_Å": {"F": [1.903, 1.932, 1.956], "O": [1.626], "OH": [1.836], "H₂O": [2.148]}, "ωB97M-V_chemical_potential_less_that_with_no_outer_waters_kJ_per_mol": -2.7}], "the_first_cluster's_B3LYP-D4_atoms_Å": "Ru 0.000 0.000 0.000; F -0.084 -0.733 1.785; F -0.325 0.373 -1.838; F 1.168 -1.471 -0.548; O 1.219 1.038 0.283; O -1.331 -1.639 -0.396; O -1.574 0.889 0.317; H -2.240 -1.646 0.049; H -1.917 0.828 1.279; H -0.955 -2.563 -0.285; O -2.005 -2.305 3.016; H -1.274 -1.768 2.656; H -1.763 -3.255 2.856; O -5.095 0.266 1.742; H -5.817 -0.029 2.316; H -4.697 -0.560 1.370; O -3.614 -1.839 0.848; H -4.033 -2.672 0.518; H -3.162 -2.074 1.696; O -2.645 0.990 2.686; H -2.353 0.292 3.292; H -3.587 0.767 2.473; O -5.587 -3.871 4.004; H -5.095 -3.033 4.201; H -6.417 -3.584 3.594; O -4.246 -5.475 2.286; H -4.548 -6.385 2.429; H -4.741 -4.914 2.943; O -2.174 -2.179 -3.063; H -1.856 -1.815 -2.210; H -2.949 -1.642 -3.289; O -0.697 -4.201 -0.180; H 0.165 -4.514 -0.492; H -1.364 -4.494 -0.864; O -2.657 -4.698 -1.950; H -2.576 -3.841 -2.430; H -3.417 -4.569 -1.337; O -4.638 -4.209 -0.069; H -4.562 -4.763 0.751; H -5.573 -4.234 -0.321; O -1.525 -4.886 2.392; H -2.464 -5.174 2.329; H -1.231 -4.738 1.465; O -4.132 -1.612 4.558; H -3.315 -1.801 4.036; H -4.531 -0.848 4.114"}], "notes_on_the_results": {"doubts": ["[RuOF₃(OH)(H₂O)]: In a cluster with outer waters: Its closed shell is unstable: letting the spins polarise lowers PBE0's energy by 0.02 eV in a small basis, but the energies are the closed shell's."]}, "run_times": ["a search by a learned potential (OrbMol-v2, with a cheap continuum), with single points and forces by B3LYP-D4 in C-PCM water in PySCF, 4 runs (11 to 14 atoms): 121 to 758 s each on 8 vCPUs (AMD EPYC, Intel Xeon).", "relaxation of the likeliest forms by B3LYP-D4 in C-PCM water, in PySCF, 3 runs (11 to 13 atoms): 217 to 507 s each on 8 vCPUs (AMD EPYC).", "a search by a learned potential (OrbMol-v2, with a cheap continuum), with single points by B3LYP-D4 in C-PCM water in PySCF, 2 runs (2 to 3 atoms): 18 to 21 s each on 8 vCPUs (AMD EPYC).", "relaxation of the likeliest forms by B3LYP-D4 in C-PCM water, in PySCF, 3 runs (2 to 10 atoms): 16 to 222 s each on 4 vCPUs (AMD EPYC).", "vibrations by B3LYP-D4 in C-PCM water, in PySCF, 7 runs (2 to 11 atoms): 5 to 239 s each on 4 vCPUs (AMD EPYC).", "def2-TZVPD single points in PySCF, in four functionals in SMD water, and in ωB97M-V also in C-PCM and a vacuum, 13 runs (2 to 11 atoms): 9 to 435 s each on 4 vCPUs (AMD EPYC, Intel Xeon).", "a search for forms with more bound waters by a learned potential (OrbMol-v2, with a cheap continuum), with single points by B3LYP-D4 in C-PCM water in PySCF (11 atoms): 40 s on 8 vCPUs (AMD EPYC).", "a search of outer waters by a learned potential (OrbMol-v2, with a cheap continuum), 10 runs (38 to 47 atoms): 374 to 829 s each on 32 vCPUs (AMD EPYC, Intel Xeon).", "relaxation with outer waters by B3LYP-D4 in C-PCM water, in PySCF, 17 runs (38 to 47 atoms): 313 to 2,393 s each on 16 vCPUs (AMD EPYC, Intel Xeon).", "a search of outer waters by a learned potential (OrbMol-v2, with a cheap continuum), with a closed-shell stand-in for the centre, 7 runs (43 to 47 atoms): 673 to 1,273 s each on 32 vCPUs (AMD EPYC, Intel Xeon).", "def2-TZVPD single points in PySCF, in three functionals in SMD water, 6 runs (43 to 47 atoms): 985 to 1,464 s each on 16 vCPUs (AMD EPYC).", "vibrations with outer waters by B3LYP-D4 in C-PCM water, in PySCF, 7 runs (38 to 47 atoms): 856 to 3,399 s each on 32 vCPUs (AMD EPYC).", "def2-TZVPD single points in PySCF, in three functionals in SMD water, 3 runs (38 atoms): 551 to 857 s each on 8 vCPUs (AMD EPYC, Intel Xeon).", "vibrations by B3LYP-D4 in C-PCM water, in PySCF (10 atoms): 159 s on 16 vCPUs (AMD EPYC)."]}